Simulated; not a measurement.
{"formula": "LaP2", "space_group": "Cc", "property": "spontaneous polarisation and its reversal", "method": {"name": "r²SCAN, by the Berry phase along a path from a relaxed non-polar structure, at 0 K", "program": "The DFT code, with our own scripts for that structure, the path, the branch and the barrier", "known_error": "No measurement tests this route's polarisation, but those of 22 ferroelectric phases were typically 28% from the measured ones in our tests."}, "notes": ["The polarisation by this route is the change from the reference, a non-polar structure halfway to the reversed crystal, on the one branch that the Berry phase follows over 10 points of a path from there to the crystal, which are interpolated and not relaxed. It is the charge that this route carries, and one that moves other atoms, or turns whole molecules, can give another size or the opposite sign.", "The components add as vectors along the cell's oblique axes, and so aren't projections.", "The reference was relaxed with its symmetry held, and is given with its own axes, origin and order of sites.", "The reference is the top of the path. Another route could be easier."], "caution": "Some of these results are doubtful; see the notes after them.", "structure": {"cell": {"a": 12.598, "b": 14.035, "c": 8.88, "beta": 134.65}, "sites": [["La", "4a", 0, 0.0376, 0], ["La", "4a", 0.1034, 0.4572, 0.9107], ["La", "4a", 0.1765, 0.2279, 0.7529], ["La", "4a", 0.3802, 0.1919, 0.5569], ["P", "4a", 0.0638, 0.1332, 0.3556], ["P", "4a", 0.2045, 0.3794, 0.3185], ["P", "4a", 0.2941, 0.129, 0.146], ["P", "4a", 0.3135, 0.0347, 0.9538], ["P", "4a", 0.3213, 0.3722, 0.6551], ["P", "4a", 0.3954, 0.3691, 0.1049], ["P", "4a", 0.4619, 0.2444, 0.3068], ["P", "4a", 0.4651, 0.1152, 0.9607]], "relaxed_in": "r²SCAN", "starting_structure": "a measured one from the Crystallography Open Database"}, "values": {"spontaneous_polarisation_μC_per_cm2": null, "switching_barrier_upper_bound_meV_per_atom": 235, "polar_well_depth_upper_bound_meV_per_atom": 235, "ideal_switching_field_upper_bound_MV_per_cm": null, "polarisation_by_this_route_μC_per_cm2": 26.0, "its_components_along_the_axes_μC_per_cm2": {"a": 3.5, "c": -23.4}, "quanta_between_branches_μC_per_cm2": {"a": 36.1, "c": 25.5}, "shifts_along_the_polarisation_Å": {"La1": -0.17, "La2": -0.23, "La3": -0.02, "La4": 0.05, "P1": -0.12, "P2": -0.22, "P3": 0.25, "P4": -0.08, "P5": 0.43, "P6": -0.33, "P7": 0.24, "P8": -0.17}, "reference_band_gap_eV": 0.25, "reference_energy_above_the_crystal_meV_per_atom": 235, "reference_structure": {"space_group": "I4_1/a", "origin_choice": 2, "cell": {"a": 8.687, "c": 14.226}, "sites": [["La", "16f", 0.0998, 0.054, 0.7929], ["P", "4a", 0, 0.25, 0.125], ["P", "4b", 0, 0.25, 0.625], ["P", "8c", 0, 0, 0], ["P", "16f", 0.0993, 0.0417, 0.3685]]}}, "ground_state": {"method": "r²SCAN", "program": "dft", "energy_above_hull_meV_per_atom": 0, "magnetic_order": "none"}, "notes_on_the_results": {"notes": ["The polarisation is given as this route's and not as the crystal's, since the route breaks covalent bonds of P, and so doesn't show that a field could reverse the crystal.", "The shifts of the crystal's sites run from the reference to the crystal, and are measured from the mean of the P atoms. The largest shift in any direction is 0.72 Å, of P.", "No switching field is given, since that needs a clear barrier, and a polarisation that is sizeable and grows steadily all along the path.", "The path has a gap at every point that was calculated.", "The remaining notes are on the crystal's structure and ground state.", "At its size, the gap in r²SCAN is typically 20 to 40% too narrow, by our tests, and can be under half the real one."]}, "run_times": {"this_property": ["r²SCAN relaxation, 2 runs (24 atoms): 27 s (72 k-points, 2 steps) and 2.4 min (36 k-points, 11 steps) on 16 vCPUs.", "r²SCAN single point with band energies, 5 runs (24 atoms, 48 k-points): from 12 s (bands at 60 k-points) to 23 s (bands at 71 k-points) on 16 vCPUs (AMD EPYC), summing to 80 s.", "r²SCAN single point with Berry-phase polarisation, 12 runs (24 atoms, 4×4×4 k-mesh): 44 s to 2.2 min each on 16 vCPUs, summing to 17 min.", "Together these used 5.6 vCPU-hours."]}}